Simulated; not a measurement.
{"formula": "Hg2Cd2ZnSe5", "space_group": "I-4m2", "property": "second-order optical susceptibility", "method": {"name": "r²SCAN perturbation theory to third order, for the electrons at low frequency with the ions held, on the structure from r²SCAN+rVV10", "program": "The DFT code, with our own scripts for the figures over directions", "known_error": "The error of these figures isn't known, since our tests against measurement counted no such run."}, "notes": ["The response has local fields but no excitons, and keeps r²SCAN's own gap, which is about 0.3 eV on its k-mesh, though a mesh can miss the band edges.", "The values leave out spin–orbit coupling."], "caution": "Some of these results are doubtful; see the notes after them.", "values": {"powder_d_pm_per_V": null, "largest_d_with_pump_and_harmonic_polarised_alike_pm_per_V": null}, "structure": {"cell": {"a": 4.239, "c": 30.427}, "sites": [["Hg", "4e", 0, 0, 0.1977], ["Cd", "4e", 0, 0, 0.406], ["Zn", "2a", 0, 0, 0], ["Se", "2c", 0, 0.5, 0.25], ["Se", "4f", 0, 0.5, 0.0424], ["Se", "4f", 0, 0.5, 0.6452]], "relaxed_in": "r²SCAN+rVV10", "starting_structure": "a calculated one, made by putting other elements into a structure from the Materials Project or the Crystallography Open Database and relaxing it with the learned potential PET-OMat"}, "ground_state": {"method": "r²SCAN+rVV10", "program": "dft", "energy_above_hull_meV_per_atom": 23, "magnetic_order": "none"}, "notes_on_the_results": {"notes": ["This run failed a check, so its figures are only in these notes, as calculated, and aren't given as values. In r²SCAN+rVV10 the gap is only 0.28 eV, under our limit of 0.3 eV, below which a response of third order may be far off. In r²SCAN+rVV10 the least direct gap is only 0.28 eV, under our limit of 0.7 eV, below which a response of third order depends strongly on the gap, and may not be converged.", "d = χ⁽²⁾/2 in pm/V, with x, y and z along a, b and c: d₃₁ = −111, and symmetry gives the rest.", "Kurtz and Perry's root mean square over orientations, as for a powder, is 94.0 pm/V. With the pump and its harmonic polarised alike, d reaches 128 pm/V, at θ = 55° from z and φ = 0° from x.", "The electrons' refractive index at low frequency is 3.061 for light polarised across c and 2.917 along it. Miller's ratio, the powder's d over the cube of the mean susceptibility of 8.08, is 0.178 pm/V. The run bounds its own numerical error at 0.09 pm/V in an entry of d.", "The remaining notes are on the crystal's structure and ground state.", "In r²SCAN+rVV10, a gap as narrow as this crystal's is often half the real one, or less."]}, "run_times": {"this_property": ["r²SCAN DFPT Raman tensors and χ⁽²⁾ with their ground state (10 atoms, 49 k-points, 200-point k-mesh for the density and further k-points of its own for the field's response): 14 min on 16 vCPUs (AMD EPYC)."]}}